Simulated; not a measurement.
{"formula": "NiCu3", "space_group": "Pm-3m", "property": "Bader charges", "method": {"name": "r²SCAN, with Bader's analysis of the density", "program": "our DFT code", "known_error": "In our tests on over 100 crystals, our DFT code's and VASP's mean charges of an element differed by 0.01 e in the median, and by about 0.3 e at most, in perchlorates, where our DFT code's match a calculation with all the electrons."}, "notes": ["A Bader charge is not an oxidation state: in a salt it's usually smaller, and in an alloy it also counts how the atoms share the space.", "Our own script averages the atoms' charges, and gives any maximum of the density on a bond between two like atoms of a non-metal or metalloid to those atoms.", "Electrons between the atoms, as in an electride, count as an atom's unless the density has a maximum there."], "values": {"mean_charges_e": {"Ni": -0.07, "Cu": 0.02}, "mean_basin_volumes_Å3": {"Ni": 11.4, "Cu": 11.1}}, "structure": {"cell": {"a": 3.544}, "sites": [["Ni", "1a", 0, 0, 0], ["Cu", "3c", 0, 0.5, 0.5]], "relaxed_in": "r²SCAN", "starting_structure": "an ordered model of a disordered alloy, made by putting other elements into a structure from the Materials Project or the Crystallography Open Database and relaxing it with the learned potential PET-OMat"}, "ground_state": {"method": "r²SCAN", "program": "our DFT code", "energy_above_hull_meV_per_atom": 32, "magnetic_order": "none"}, "notes_on_the_results": {"notes": ["The remaining notes are on the crystal's structure and ground state.", "Another structure of this formula, one built by analogy with a form of PdCu₃, in space group P4/mmm, lies 6 meV per atom below the crystal."]}, "run_times": {"this_property": ["Our DFT code, r²SCAN single point with Bader charges (4 atoms, 4,394 k-points): 8 s on 4 vCPUs (AMD EPYC)."]}}